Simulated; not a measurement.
{"formula": "Li3NbO4", "space_group": "Pmn2_1", "property": "piezoelectric response", "method": {"name": "r²SCAN, from the Berry phases and stresses of strained cells, the Born charges and the vibrations at Γ, at 0 K", "program": "dft", "known_error": "In our tests of r²SCAN on three crystals like wurtzite, d₃₃ was 2 to 20% from the measured one, and a soft crystal's coefficients, or those whose electrons' and atoms' parts largely cancel, can be much further off."}, "notes": ["The coefficients are the independent ones of one domain, in Voigt's notation, with x along a and y in the plane of a and b. e is for a held strain, and d for a free crystal. Both change sign in the inverted crystal.", "The remaining notes are on the crystal's structure and ground state.", "In a wide-gap oxide of Ti, V, Nb, Ta, Mo or W, the gap in r²SCAN is typically 0 to 15% below the measured edge of absorption, by our tests."], "values": {"largest_longitudinal_e_C_per_m2": 1.3, "largest_longitudinal_d_pC_per_N": 43.0, "largest_shear_d_pC_per_N": 45.1, "size_of_hydrostatic_d_pC_per_N": 14.0, "largest_longitudinal_g_mV_m_per_N": 331, "largest_thickness_coupling_k2_percent": 28.4, "largest_shear_thickness_coupling_k2_percent": 31.8, "largest_clamped_film_e31f_C_per_m2": 1.33, "largest_harvesting_figure_GPa": 19.0, "e_C_per_m2": {"e15": -0.15, "e24": -0.17, "e31": -0.29, "e32": -0.24, "e33": 1.3}, "d_pC_per_N": {"d15": -3.4, "d24": -4.4, "d31": -14.6, "d32": -14.4, "d33": 43.0}, "elastic_constants_GPa": {"C11": 121, "C12": 50.1, "C13": 50.9, "C22": 114, "C23": 49.6, "C33": 64.0, "C44": 38.4, "C55": 44.4, "C66": 32.7}}, "structure": {"cell": {"a": 6.506, "b": 5.604, "c": 4.895}, "sites": [["Li", "2a", 0, 0.1857, 0], ["Li", "4b", 0.2459, 0.3394, 0.4987], ["Nb", "2a", 0, 0.8365, 0.5058], ["O", "2a", 0, 0.1538, 0.3986], ["O", "2a", 0, 0.8344, 0.8854], ["O", "4b", 0.2355, 0.6757, 0.3977]], "relaxed_in": "r²SCAN", "starting_structure": "a calculated one from the Open Quantum Materials Database"}, "ground_state": {"method": "r²SCAN", "program": "dft", "energy_above_hull_meV_per_atom": 21, "magnetic_order": "none"}, "notes_on_the_results": {"notes": ["The longitudinal e is largest in size along c, at +1.30 C/m². Of that, −0.45 comes from the electrons with the atoms held, and +1.75 from the atoms' shifts, to which the vibration at 696 cm⁻¹ (82% O and 15% Nb, by kinetic energy) gives +1.03.", "A plate's most nearly longitudinal thickness vibration has a coupling k² of up to 28.4%, with the plate's normal along c. Along it, the static permittivity with the cell held is 7.5, and the stiffness against stretching is 64 GPa. A shear thickness vibration's k² is up to 31.8%, with the normal along (x, y, z) = (0.55, 0.00, 0.84). Its motion is along (x, y, z) = (0.72, 0.00, −0.70), with an e of 0.75 C/m² in size and a stiffness at zero field of 19.2 GPa. The static permittivity along that normal is 7.1.", "In a film that its substrate holds in the plane, the transverse coefficient e₃₁,f, which is the charge on its faces for a stretch in the plane, is up to 1.33 C/m² in size, with the film's normal along c. With that normal, e₃₁,f is −1.33 C/m² for a stretch along (x, y, z) = (1.00, 0.00, 0.00), against −1.25 for one across that. Of the −1.33, +0.63 comes from the electrons with the atoms held, and −1.96 from the atoms' shifts, to which the vibration at 696 cm⁻¹ (82% O and 15% Nb, by kinetic energy) gives −0.99. The harvesting figure e₃₁,f²/ε is up to 19.0 GPa, with the normal along c, where the film's relative permittivity is 10.5.", "In size, the largest longitudinal d is 43.0 pC/N, along c. The largest voltage coefficient g of a plate with electrodes on its faces, which is d over the free crystal's permittivity, both along its normal, is 331 mV m/N, along c. The largest shear coefficient of any cut is 45.1 pC/N in size, with the field along (x, y, z) = (0.57, 0.00, 0.82), and the shear in a plane that contains the field. The hydrostatic coefficient, which is the polarisation that an equal pressure on all sides gives, is 14.0 pC/N in size. For a field along the polar axis, in whichever sense gives the larger result, the least of the three principal strain coefficients is −14.6 pC/N.", "The remaining notes are on the crystal's structure and ground state.", "The crystal lies 21 meV per atom above another structure of this formula, a measured one (COD 2009724) in space group I-43m."]}, "run_times": {"this_property": ["r²SCAN DFPT Γ-point phonons, permittivity and Born charges with their ground state (16 atoms, 48 k-points, further k-points of its own for the field's response): 24 s on 16 vCPUs (AMD EPYC).", "r²SCAN single point with Berry-phase polarisation, 7 runs (16 atoms, 100 k-points): 13 to 17 s each on 4 vCPUs (AMD EPYC), summing to 1.7 min.", "Together these used 13 vCPU-minutes."]}}